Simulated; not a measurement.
{"formula": "Si", "space_group": "Fd-3m", "property": "the elastic constants, and the bulk, shear and Young's moduli", "method": {"name": "small strains, starting from the crystal as relaxed in vdW-DF-cx", "program": "VASP 6.6.1", "run_in": "vdW-DF-cx", "as_run": ["VASP strained the relaxed crystal, in vdW-DF-cx."], "in_general": "The cell is strained slightly along each independent direction, its atoms are relaxed, and the elastic constants are read from the stresses, in the ground state's own method and magnetic order. The moduli are Hill's means for a dense polycrystal at 0 K. They say how a perfect crystal gives at first, and nothing of when it yields or breaks. Our DFT code, VASP or ABINIT gives the forces and stresses, and our own scripts fit the constants to them. Outside our DFT code they also relax the atoms, and they correct VASP's stress for its cutoff."}, "notes": ["VASP strained the relaxed crystal, in vdW-DF-cx."], "values": {"bulk_modulus_in_GPa": 92, "shear_modulus_in_GPa": 62, "Young's_modulus_in_GPa": 152}, "structure": {"origin_choice": 2, "cell": {"a": 5.448}, "sites": [["Si", "8a", 0.125, 0.125, 0.125]], "relaxed_in": "vdW-DF-cx", "starting_structure": "a measured one from the Crystallography Open Database"}, "notes_on_the_results": {"notes": ["Elastic constants in GPa (atoms relaxed under strains of about 1%): C₁₁ = 155, C₁₂ = 61.3, C₄₄ = 74.5.", "A polycrystal, by Hill's mean: bulk modulus 92.4 GPa, shear modulus 61.8 GPa, Young's modulus 152 GPa, Poisson's ratio 0.23."]}, "run_times": {"this_calculation": ["The learned potential PET-OMat, finite-difference Hessian to precondition DFT's relaxation, 2 runs (2 atoms): 9 s each on 4 vCPUs (AMD EPYC).", "VASP, vdW-DF-cx relaxation in a fixed cell for the elastic constants, 2 runs (2 atoms, 11×11×11 k-mesh, 2 steps): 34 to 36 s each on 16 vCPUs (AMD EPYC).", "Together these used 20 vCPU-minutes."]}}